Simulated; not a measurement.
{"property": "binding of a point defect to a dislocation", "host": "Si", "host_structure": "diamond-cubic", "dislocation": "90° Shockley partial", "burgers_vector": "1/6⟨112⟩, 2.22 Å long", "line": "⟨110⟩", "glide_plane": "{111}", "form": "glide set, with the single-period reconstruction, which in r²SCAN lies 0.06 eV/Å above the lowest form found", "defect": "interstitial He", "series": ["Interstitials at the 90° Shockley partial (single period) in Si, by defect", "Interstitial He at the dislocations of Si, by dislocation", "Interstitial He at the 90° Shockley partial (single period) in diamond-cubic elements, by host"], "definition": "The defect's energy in the perfect crystal less that at its best place found at the core, each over the same cell without it, so that a positive value means attraction. The defect is defined by the atoms added and removed, and may take any shape. The main value has the Fermi level at the middle of each method's own gap, and on each side the charge that HSE06 makes stable there, among those found. The cores' own bands keep their filling.", "cell": "A periodic cell of 576 atoms, 15.4 Å long along the line, has two straight dislocations of opposite sign, joined by a ribbon of intrinsic stacking fault. Each lies 19 Å from the nearest other, and the cell was strained to cancel its mean stress, except along the line. One dislocation takes the defect.", "method": "Plane-wave PAW DFT in our DFT code, at 0 K, with no vibrations or spin–orbit coupling. Every run has a cutoff of 330 eV (the middle of its fade, and below the program's default for many elements) and Gaussian smearing of 0.01 eV. r²SCAN relaxed the structures, at its own lattice. The values in HSE06 and a dielectric-dependent r²SCAN hybrid (8.5% exact exchange, which is 1/ε∞ in r²SCAN) are single points on those. Each supercell's energy follows our DFT code's search for lower electronic states, magnetic ones included. The reference is a perfect supercell of 576 atoms with the same length along the line. Forces are under 0.02 eV/Å, at the k-point (¼, ¼, ¼). Charged cells have Kumagai and Oba's correction, with r²SCAN's static permittivity (a mean of 11.7), and the two cells are aligned by the potential at the atoms farthest from the cores. A charge counts only where our own test finds its carriers bound to the defect, and not spread through the cell or along a core. A carrier that only a hybrid's own relaxation would trap is missed.", "search": "At the core the learned potential PET-MAD made 96 relaxations, from unlike hollows and other places and from random leaps. At each charge of the main search another learned potential relaxed 76 starts. DFT relaxed 8 structures: the lowest of those, and at other charges its own lowest. The perfect crystal was searched likewise, with 2 in DFT.", "known_errors": "This kind of calculation missed its small check against measurements. In Si, r²SCAN binds neutral O 44% and neutral B 90% more strongly than measured, and neutral Au 53% more weakly, though measurements average over sites. A weaker check of sites, mostly against images of nitride alloys, passed with 9 of 10: in eight cases in GaN, AlN and diamond (four from one experiment) r²SCAN puts the solute on the observed side of the core, as its size alone would, and in GaN it picks the dislocation that gathers more Al, but not the one that gathers more Mg. Binding energies in other hosts, and the charge levels, are unchecked. In 15 repeats, a cell with 1.8 times the atoms changed r²SCAN's binding by 0.025 eV (3%) on average, and by up to 0.08 eV (20%) for a charged dopant in GaAs. In 5, a longer line changed it by 0.016 eV (1%) on average. In 29 random cases, two searches from different seeds, one twice as wide and neither with exchanges of atoms, gave main values within 0.05 eV in 25. For a vacancy and an interstitial in SiC they differed by 0.6 and 0.7 eV (19 and 66%). In 6 cases the energy at some charge differed by over 0.1 eV, so the other charges and the levels are less sure. On 67 bindings in 14 semiconductors, r²SCAN in VASP differed by 0.024 eV (2%) on average, and at most by 0.18 eV (43%), for Cu in InP. That leaves out five in which VASP ended in another spin state, and those in which it gave no value. In 58 tests of r²SCAN, PBEsol and RPBE on small cells, these settings gave forces within 0.5% of those at 600 eV with the default cores.", "doubts": ["Some of these results are doubtful; see the notes after them."], "charge": {"at_the_core": 0, "in_the_perfect_crystal": 0}, "binding_energy_eV": {"r²SCAN": 0.39, "HSE06": 0.38, "dielectric-dependent r²SCAN hybrid": 0.39}, "agreement": "All find attraction. They span 0.01 eV, or 3% of their mean size.", "by_charge": {"+2": {"r²SCAN at the core": "leaves holes in a band", "r²SCAN in the perfect crystal": "not calculated"}, "0": {"r²SCAN at the core": "9 Si at 2.48–2.91 Å, 0.0 μB", "r²SCAN in the perfect crystal": "10 Si at 2.40–2.74 Å, 0.0 μB", "binding_eV": {"r²SCAN": 0.39, "HSE06": 0.38}}, "−2": {"r²SCAN at the core": "leaves electrons in a band", "r²SCAN in the perfect crystal": "not calculated"}}, "charge_levels": {"about": "Transitions between the charges that count, in eV above the perfect crystal's valence edge, so with no shallow, hydrogen-like ones. HSE06 has only the charges that r²SCAN makes stable in or near its gap, at the core or in the crystal. The core's are given only within the window in which the clean core stays neutral, as judged by the clean array's bands and by opening a bond to trap two carriers.", "r²SCAN": {"crystal's_gap": 0.77, "in_the_perfect_crystal": "none found", "window": [0.08, 0.59], "at_the_core": "none found", "binding_eV_with_the_Fermi_level_at_the_window's_ends": [0.39, 0.39]}, "HSE06": {"crystal's_gap": 1.15, "in_the_perfect_crystal": "none found", "window": [0.1, 0.98], "at_the_core": "none found", "binding_eV_with_the_Fermi_level_at_the_window's_ends": [0.38, 0.38]}}, "by_place": {"about": "r²SCAN's binding at each unlike place that it relaxed, with the charge 0 there and in the perfect crystal.", "columns": ["x from the core's middle (Å)", "y", "the clean site's volume (% over the crystal's)", "nearest atoms", "binding (eV)"], "rows": [[0.4, 0.9, 2.0, "9 Si at 2.48–2.91 Å", 0.39], [-0.3, 1.7, 3.9, "9 Si at 2.47–3.00 Å", 0.32], [3.2, 1.6, 2.3, "8 Si at 2.41–2.91 Å", 0.29], [3.6, -1.5, -1.0, "8 Si at 2.40–2.90 Å", 0.27], [3.7, -1.6, -1.0, "11 Si at 2.42–3.00 Å", 0.2], [-0.5, 4.3, 4.8, "10 Si at 2.41–2.85 Å", 0.13]]}, "structures_in_r²SCAN": {"about": "Of the main states. Atoms are given in Å from the guest, with z along the line, and at the core y normal to {111}. The crystal's nearest neighbours are 2.36 Å apart. An interstitial's clean site is the six nearest atoms of the clean cell. A Löwdin charge depends on its basis, and suits only a comparison of the two places.", "clean_core": {"period_ang": 3.85, "in_7.70_ang_of_line": {"rings_of_3_4_5_or_7_atoms": {"5": 2, "7": 6}, "atoms_without_their_four_usual_neighbours": {}}, "shortest_and_longest_bonds_ang": {"Si–Si": [2.31, 2.45]}, "least_and_greatest_bond_angle_deg": [97, 134]}, "at_the_core": {"ang_from_the_core's_middle": 1.0, "side": "away from the extra half-plane (stretched)", "clean_site's_Voronoi_volume_percent_over_the_crystal's": 2.0, "electron's_potential_energy_at_the_clean_site_over_the_far_atoms'_eV": -0.16, "nearest_atoms": "9 Si at 2.48–2.91 Å", "host_atoms_that_moved_over_0.3_bonds": 2, "Lowdin_charge_e": 0.04, "moment_added_to_the_cell_muB": 0.0, "atoms": ["He 0.00 0.00 0.00", "Si -2.42 -0.53 0.04", "Si 2.21 -0.50 -1.15", "Si 0.18 2.61 0.36", "Si 0.63 -0.52 2.59", "Si 2.05 -1.48 1.03", "Si 1.53 1.81 -1.47", "Si -1.39 -1.45 -1.98", "Si -2.14 1.84 0.25", "Si -1.57 -1.29 2.10", "Si 1.21 1.80 2.35", "Si 0.92 -1.46 -2.85", "Si 1.47 -3.71 0.48"]}, "in_the_perfect_crystal": {"nearest_atoms": "10 Si at 2.40–2.74 Å", "host_atoms_that_moved_over_0.3_bonds": 0, "Lowdin_charge_e": 0.06, "moment_added_to_the_cell_muB": 0.0, "relaxation_volume_from_the_cell's_pressure_ang3": 4.4, "atoms": ["He 0.00 0.00 0.00", "Si 2.27 0.80 0.00", "Si -1.13 0.80 -1.96", "Si -1.13 0.80 1.96", "Si 0.00 -2.41 0.00", "Si 1.12 1.58 -1.93", "Si 1.12 1.58 1.93", "Si 2.23 -1.58 0.00", "Si -1.12 -1.58 -1.93", "Si -1.12 -1.58 1.93", "Si -2.23 1.58 0.00"]}}, "notes_on_the_results": {"doubts": ["With the guest taken out again, the dislocation relaxed up to 0.42 eV below the clean cell in r²SCAN. In every method such a fall is taken off the binding of each state whose core has changed in that way, which for the main one is 0.42 eV in r²SCAN, 0.43 eV in HSE06 and 0.43 eV in the dielectric-dependent r²SCAN hybrid. A state that is only about halfway there is unsure by the whole fall, and a level includes any difference between its two charges' falls."]}, "run_times": ["r²SCAN relaxation of the host alone in the dipole's cell, with a search for lower electronic states, in our DFT code (576 atoms): 340 s on 32 vCPUs (AMD EPYC).", "a search of a defect's sites and shapes, with the learned potential PET-MAD, 2 runs (576 atoms): 179 to 522 s each on 16 vCPUs (AMD EPYC).", "r²SCAN relaxation of the defect in the dipole's cell, with a search for lower electronic states, in our DFT code, 8 runs (577 atoms): 26 to 98 s each on one H100.", "relaxations with a learned potential, and not DFT, 6 runs (577 atoms): 9 to 17 s each on one shared H100.", "r²SCAN relaxation of the host after the guest has left, in the dipole's cell, with a search for lower electronic states, in our DFT code (576 atoms): 26 s on one H100.", "HSE06 single point of the defect in the dipole's cell, with a search for lower electronic states, in our DFT code, 2 runs (577 atoms): 47 s each on one H100.", "HSE06 single point of the host alone in the dipole's cell, with a search for lower electronic states, in our DFT code (576 atoms): 47 s on one H200.", "HSE06 single point of the host after the guest has left, in the dipole's cell, with a search for lower electronic states, in our DFT code (576 atoms): 46 s on one H100.", "r²SCAN relaxation of carriers that the clean core traps, in the dipole's cell, with a search for lower electronic states, in our DFT code, 2 runs (576 atoms): 328 to 1,663 s each on 32 vCPUs (AMD EPYC).", "dielectric-dependent r²SCAN hybrid single point of the defect in the dipole's cell, with a search for lower electronic states, in our DFT code (577 atoms): 62 s on one H100.", "dielectric-dependent r²SCAN hybrid single point of the host alone in the dipole's cell, with a search for lower electronic states, in our DFT code (576 atoms): 59 s on one H200.", "dielectric-dependent r²SCAN hybrid single point of the host after the guest has left, in the dipole's cell, with a search for lower electronic states, in our DFT code (576 atoms): 61 s on one H100.", "r²SCAN relaxation of the host alone in the perfect supercell, with a search for lower electronic states, in our DFT code (576 atoms): 321 s on 32 vCPUs (AMD EPYC).", "r²SCAN relaxation of the defect in the perfect supercell, with a search for lower electronic states, in our DFT code, 2 runs (577 atoms): 25 to 29 s each on one H100.", "HSE06 single point of the defect in the perfect supercell, with a search for lower electronic states, in our DFT code (577 atoms): 46 s on one H100.", "HSE06 single point of the host alone in the perfect supercell, with a search for lower electronic states, in our DFT code (576 atoms): 47 s on one H100.", "dielectric-dependent r²SCAN hybrid single point of the defect in the perfect supercell, with a search for lower electronic states, in our DFT code (577 atoms): 60 s on one H100.", "dielectric-dependent r²SCAN hybrid single point of the host alone in the perfect supercell, with a search for lower electronic states, in our DFT code (576 atoms): 56 s on one H200."]}